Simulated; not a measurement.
{"formula": "FeGaCl6", "space_group": "Cm", "property": "relaxed structure and formation energy", "method": {"name": "r²SCAN+U+rVV10 (U = 2.5 eV on Fe)", "program": "dft", "known_error": "On oxides and halides with a U in our tests, it missed measured formation enthalpies by 0.03 eV per atom and volumes by 2% on average. Its competing phases and elements may have used any of our builds. Put on one zero, their energies agreed within 0.13 meV per atom in nine of ten, but about one magnetic run in fifty ended in another state."}, "notes": ["The hull is built from a list of measured and predicted phases of these elements, in the same method. Most of those were relaxed by a learned potential and then loosely by DFT, which in a few left the potential's cell as it was.", "The energies of the metals with a U, and of O₂, F₂ and Cl₂, each have a shift that is fitted to measured formation enthalpies.", "A label such as Cl1 counts that element's sites, in the structure's order.", "The formation energy is relative to Fe's fitted energy, α-Ga and Cl₂'s fitted energy.", "Our list of phases has no other structure of this formula, so none was compared.", "Its gap is called direct or indirect in the zone of the magnetic cell, which is twice as large as the crystal's primitive cell and folds its bands.", "In our tests on five chlorides and bromides, the gap in r²SCAN with a U was up to 1.5 eV too narrow.", "r²SCAN+U+rVV10 can choose the wrong magnetic order, or give one to a crystal that really has none."], "structure": {"cell": {"a": 11.925, "b": 6.742, "c": 6.931, "beta": 125.12}, "sites": [["Fe", "2a", 0, 0, 0], ["Ga", "2a", 0.3164, 0, 0.4648], ["Cl", "2a", 0.3563, 0, 0.8063], ["Cl", "2a", 0.4774, 0, 0.4211], ["Cl", "2a", 0.8252, 0, 0.0115], ["Cl", "2a", 0.9695, 0, 0.6619], ["Cl", "4b", 0.1598, 0.243, 0.2415]], "relaxed_in": "r²SCAN+U+rVV10 (U = 2.5 eV on Fe)", "before_relaxation": {"source": "a calculated one from the Open Quantum Materials Database", "space_group": "Cm", "cell": {"a": 12.012, "b": 6.944, "c": 7.078, "beta": 125.32}, "sites": [["Fe", "2a", 0, 0, 0], ["Ga", "2a", 0.3131, 0, 0.4547], ["Cl", "2a", 0.3484, 0, 0.7876], ["Cl", "2a", 0.4788, 0, 0.424], ["Cl", "2a", 0.833, 0, 0.0278], ["Cl", "2a", 0.9632, 0, 0.6654], ["Cl", "4b", 0.1585, 0.2394, 0.2306]]}}, "values": {"formation_energy_eV_per_atom": -1.111, "energy_above_hull_meV_per_atom": 56, "band_gap_eV": 2.52, "gap_is_direct": true, "least_direct_gap_eV": 2.52, "density_g_per_cm3": 2.46, "volume_Å3_per_atom": 28.49, "magnetic_order": "antiferromagnetic", "kind_of_order_is_decided_in_this_method": true, "net_moment_μB_per_formula_unit": 0.0, "dimensions_of_bonding": 0, "is_polar": true, "nearest_neighbours_Å": {"Ga–Cl": 2.11, "Fe–Cl": 2.13}, "neighbours": {"Fe": "4 Cl (1 at 2.13, 1 at 2.15 and 2 at 2.33 Å) [FeCl₄ tetrahedron, angles 89 to 119°]", "Ga": "4 Cl (1 at 2.11, 1 at 2.13 and 2 at 2.29 Å) [GaCl₄ tetrahedron, angles 91 to 121°]", "Cl1 and Cl2": "1 Ga at 2.11 to 2.13 Å", "Cl3 and Cl4": "1 Fe at 2.13 to 2.15 Å", "Cl5": "1 Ga at 2.29 Å and 1 Fe at 2.33 Å (Ga–Cl–Fe 90°)"}, "shortest_distances_of_other_pairs_Å": {"Fe–Ga": 3.26}, "lowest_mixture_of_other_formulas": [{"formula": "FeCl3", "space_group": "R-3", "share_of_atoms": 0.5, "formation_energy_eV_per_atom": -1.054, "structure_is_from": "the Materials Project"}, {"formula": "GaCl3", "space_group": "P2_1/c", "share_of_atoms": 0.5, "formation_energy_eV_per_atom": -1.282, "structure_is_by_analogy": true}], "energy_above_that_mixture_meV_per_atom": 56}, "notes_on_the_results": {"notes": ["DFT reaches this structure both by itself and after a learned potential has taken the relaxation's first steps. No distortion of lower symmetry was looked for, except any that an order of spins or orbitals brings, so the crystal may be unstable against one.", "Through its 4 Cl, Fe shares an edge with 1 Ga. Through its 4 Cl, Ga shares an edge with 1 Fe.", "The strongest bonds, judged by their lengths, form separate FeGaCl₆ groups, and the shortest contact between those is Cl–Cl at 3.46 Å.", "The GaCl₃ in the mixture lies 5 meV per atom below a measured form, which is in space group C2/m (COD 8103997).", "Occupations of the d shells' natural orbitals, out of 1 for each spin, with U = 2.5 eV on Fe: Fe, majority 1.00 × 4, 0.99 and minority 0.27, 0.25, 0.22, 0.16, 0.07."]}, "run_times": {"relaxation_and_ground_state": ["The learned potential PET-OMat, first guess at the structure, which DFT may not use (8 atoms): 8 s on 4 vCPUs (Intel Xeon).", "r²SCAN+U+rVV10 single point, 4 runs (spin-polarised): from 6 s (8 atoms, 48 k-points) to 11 s (8 atoms, 36 k-points) on 16 vCPUs, summing to 35 s.", "r²SCAN+U+rVV10 single point, 11 runs: from 8 s (16 atoms, 15 k-points, spin-polarised, light settings) to 20 s (16 atoms, 18 k-points, spin-polarised, light settings) on 4 vCPUs (Intel Xeon), summing to 2.3 min.", "r²SCAN+U+rVV10 relaxation, 3 runs (8 atoms, spin-polarised): from 10 s (48 k-points, 2 steps) to 23 s (3×3×3 k-mesh, 6 steps) on 4 vCPUs, summing to 53 s.", "r²SCAN+U+rVV10 relaxation, 2 runs (spin-polarised, 2 steps): 24 s (8 atoms, 180 k-points) and 28 s (16 atoms, 90 k-points) on 16 vCPUs (AMD EPYC).", "r²SCAN+U+rVV10 single point with band energies (16 atoms, 90 k-points, bands at 73 k-points, spin-polarised): 2.2 min on 4 vCPUs (Intel Xeon 6975P-C).", "r²SCAN+U+rVV10 single point with band energies (16 atoms, 90 k-points, bands at 21 k-points, spin-polarised): 29 s on 16 vCPUs (AMD EPYC).", "Together these used 53 vCPU-minutes."]}}